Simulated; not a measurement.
{"series": "Loss of a proton from Mn(II) with 1 × citrate, at a net charge of q", "what_changes": "the net charge q, by protons", "about": "These values are gathered from the members' own records, and the series may have further members that aren't given here. A pair of members is compared in the methods that have both. The methods disagree on it if two put it in opposite orders, each by more than any stated margin, and it's otherwise too close to tell if one is within that margin. Signs are counted likewise. A percentage is null where the mean size is within the margin. Agreement between methods doesn't show that they're right.", "quantities": [{"quantity": "pKa, with 12 outer waters", "methods_and_checks": ["Single points in def2-TZVPD and SMD water, with any CCSD(T) in a local approximation (DLPNO) and near its basis limit, on B3LYP-D4's structures and vibrations of the lowest forms that a learned potential proposed, at 25 °C. Any CCSD(T) has ωB97M-V's outer waters. All methods share their arrangements, which scatter by about 6 kJ/mol a solute, so small differences between members may be chance. Against 183 pKa values of complexes and oxoacids that were measured, or follow from measured constants, ωB97M-V's values with 12 outer waters were 1.6 powers of ten off on average (26% of their mean size), with a mean error of −0.3. The other methods' average misses were: PBE0-D3(BJ) 2.2, r²SCAN-D4 2.6, CCSD(T) 2.1 (on 81). Between like-charged cases that differ only in the ion or the ligand, the 1548 changes were off by 55% of their measured mean size, and 90% of the 1221 of a power of ten or more had the right sign. Within one oxidation state, the 563 changes were off by 80% of their measured mean size, and 85% of the 362 of a power of ten or more had the right sign. The check of ωB97M-V, whose marks were 2 powers of ten, 50% and 85%, was missed. "], "members": [{"member": "q = 0", "note": "[Mn(C₆H₆O₇)(H₂O)₃] + H₂O ⇌ [Mn(C₆H₅O₇)(H₂O)₄]⁻ + H⁺.", "ωB97M-V": 2.6, "PBE0-D3(BJ)": 3.2, "r²SCAN-D4": 1.2}, {"member": "q = −1", "note": "[Mn(C₆H₅O₇)(H₂O)₄]⁻ + H₂O ⇌ [Mn(C₆H₅O₇)(OH)(H₂O)₄]²⁻ + H⁺.", "ωB97M-V": 14.1, "PBE0-D3(BJ)": 12.8, "r²SCAN-D4": 12.7}], "agreement": {"margin": 0.5, "all methods": {"on_each_member's_sign": {"agree": 2, "disagree": 0}, "on_each_pair's_order": {"agree": 1, "disagree": 0}}, "PBE0-D3(BJ) against ωB97M-V": {"on_each_member's_sign": {"agree": 2, "disagree": 0}, "on_each_pair's_order": {"agree": 1, "disagree": 0}, "mean_difference": -0.35, "mean_absolute_difference_as_percent_of_the_mean_size": 11.4, "mean_absolute_difference_in_changes_between_members_as_percent_of_their_mean_size": 16.5}, "r²SCAN-D4 against ωB97M-V": {"on_each_member's_sign": {"agree": 2, "disagree": 0}, "on_each_pair's_order": {"agree": 1, "disagree": 0}, "mean_difference": -1.4, "mean_absolute_difference_as_percent_of_the_mean_size": 16.8, "mean_absolute_difference_in_changes_between_members_as_percent_of_their_mean_size": 0.0}}}, {"quantity": "pKa, with no outer waters", "methods_and_checks": ["Single points in def2-TZVPD and SMD water, with any CCSD(T) in a local approximation (DLPNO) and near its basis limit, on B3LYP-D4's structures and vibrations of the lowest forms that a learned potential proposed, at 25 °C. Each species' form was chosen by ωB97M-V, allowing for outer waters, and so needn't be its lowest without them, or in another method. Against 184 pKa values of complexes and oxoacids that were measured, or follow from measured constants, ωB97M-V's values with no outer waters were 3.7 powers of ten off on average (61% of their mean size), with a mean error of −1.6. The other methods' average misses were: PBE0-D3(BJ) 3.7, r²SCAN-D4 3.6, LC-ωPBE-D3(BJ) 3.8, CCSD(T) 4.3 (on 98). Between like-charged cases that differ only in the ion or the ligand, the 1583 changes were off by 91% of their measured mean size, and 87% of the 1256 of a power of ten or more had the right sign. Within one oxidation state, the 564 changes were off by 118% of their measured mean size, and 85% of the 363 of a power of ten or more had the right sign. The check of ωB97M-V, whose marks were 2 powers of ten, 50% and 85%, was missed. "], "members": [{"member": "q = 0", "note": "[Mn(C₆H₆O₇)(H₂O)₃] + H₂O ⇌ [Mn(C₆H₅O₇)(H₂O)₄]⁻ + H⁺.", "ωB97M-V": 7.0, "PBE0-D3(BJ)": 10.5, "r²SCAN-D4": 8.3, "LC-ωPBE-D3(BJ)": 11.1}, {"member": "q = −1", "note": "[Mn(C₆H₅O₇)(H₂O)₄]⁻ + H₂O ⇌ [Mn(C₆H₅O₇)(OH)(H₂O)₄]²⁻ + H⁺.", "ωB97M-V": 15.9, "PBE0-D3(BJ)": 17.2, "r²SCAN-D4": 15.5, "LC-ωPBE-D3(BJ)": 18.6}], "agreement": {"margin": 0.5, "all methods": {"on_each_member's_sign": {"agree": 2, "disagree": 0}, "on_each_pair's_order": {"agree": 1, "disagree": 0}}, "PBE0-D3(BJ) against ωB97M-V": {"on_each_member's_sign": {"agree": 2, "disagree": 0}, "on_each_pair's_order": {"agree": 1, "disagree": 0}, "mean_difference": 2.4, "mean_absolute_difference_as_percent_of_the_mean_size": 21.0, "mean_absolute_difference_in_changes_between_members_as_percent_of_their_mean_size": 24.7}, "r²SCAN-D4 against ωB97M-V": {"on_each_member's_sign": {"agree": 2, "disagree": 0}, "on_each_pair's_order": {"agree": 1, "disagree": 0}, "mean_difference": 0.45, "mean_absolute_difference_as_percent_of_the_mean_size": 7.4, "mean_absolute_difference_in_changes_between_members_as_percent_of_their_mean_size": 19.1}, "LC-ωPBE-D3(BJ) against ωB97M-V": {"on_each_member's_sign": {"agree": 2, "disagree": 0}, "on_each_pair's_order": {"agree": 1, "disagree": 0}, "mean_difference": 3.4, "mean_absolute_difference_as_percent_of_the_mean_size": 29.7, "mean_absolute_difference_in_changes_between_members_as_percent_of_their_mean_size": 15.7}}}]}